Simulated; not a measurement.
{"step": "Si• + H₂ → Si–H + H", "site": "a dangling bond on Si, backed by three O", "place": "3.6 Å into the amorphous SiO₂ from interface 2, stretched Si(001) under SiO₂", "stack": "SiO₂ on stretched Si(001)", "series": ["the step X• + H₂ → X–H + H (X is the site's own atom), at the dangling bonds in a stack of SiO₂ on stretched Si(001)", "X• + H₂ → X–H + H (X is the site's own atom), at the dangling bond that H113 leaves in a stack of SiO₂ on Si(001) (model 3), and in stacks of the same bonding, by the stack's biaxial strain"], "model": "The clean cell has 208 atoms and is 11.1 × 11.1 Å in the plane. It repeats 18 Å of Si and 12 Å of amorphous SiO₂, with no vacuum. In the plane the Si is stretched by 1.5% from r²SCAN's lattice constant (a = 5.444 Å), and the oxide with it. The film is one small, fully bonded network of about 2.1 g/cm³, which stands in for the glass. The channel's atoms with one, two and three bonds to O number 2, 5 and 2 at interface 1, and 2, 5 and 0 at interface 2. The cell has the bonds of a model of SiO₂ on Si(001). That is one of 48 networks that were annealed by switching bonds under a model of springs, with six H atoms on chosen sorts of site. The learned potential PET-MAD relaxed the lowest, and r²SCAN chose among eight for a low energy, a clean gap, a small field in the channel and a usual density. The cell was aged until 47 anneals and pushes with PET-MAD proposed nothing that r²SCAN put 0.01 eV lower. r²SCAN then relaxed its atoms and its period. A real interface has many local structures, and this is only one. The disorder of so small a cell leaves a built-in field of about 0.5 V/nm in the film, in HSE06, which shifts its levels with depth.", "method": "Plane-wave PAW DFT in our DFT code, with waves that fade out about a cutoff of 510 eV and end at 561, the one k-point (¼, ¼, ¼) and 0.01 eV of Gaussian smearing. A model of springs sketched routes for this step, with its possible partners and the sides from which they meet. A learned potential followed those, and proposed 3 routes. The meta-GGA r²SCAN took a single point at each one's top, and relaxed the ends of each, with all atoms free in a fixed lattice. It ran a climbing-image nudged elastic band of five inner images on 1 of them. The screened hybrid HSE06 then relaxed that route's ends and band again. The values in the double range-separated hybrid HISS and the long-range corrected hybrid LC-ωPBE are single points on HSE06's structures. The values in r²SCAN+rVV10 and the GGA RPBE are single points on r²SCAN's structures. The periodic images of each stage's fitted dipole are removed by this study's own model of layered dielectrics. Every functional's start, top and end were solved with a search for lower electronic states. This is one step at one site of one model, and another mechanism can be lower. The energies have no vibrations, tunnelling or temperature.", "known_errors": "Against 10 measured activation energies of H₂'s reaction with dangling bonds and of the H's loss, with zero-point terms, HSE06 was 0.35 eV off on average (16% of their size). That missed our marks, but beat predicting no change between like cases. The others' mean misses were: HISS 0.36 eV (17%), r²SCAN 0.39 eV (18%). At the Si and Ge of a channel, its barriers counted from H₂ in the gas were on average 0.33 eV too low (21%), and its energies to free an H atom 0.48 eV too high (18%). Some of the measured barriers count from H₂ dissolved in the oxide, which could move that first error by 0.1 eV (6%) either way. Those are all in Si, SiGe, SiC or SiO₂, and no other material's, passivant's or step's energy was checked. In 162 cases drawn at random, a wider search from another seed found a top over 0.1 eV lower in r²SCAN for 11, by up to 1.05 eV (65% of its barrier). In 124 cases, VASP's r²SCAN barrier on the same structures differed by 0.01 eV on average (0.9%). A site alone was relaxed once from the clean stack's structure, with no search for lower forms. ", "conventions": "The reaction energy is the end's less the start's. Each is this route's own local minimum, with the reactants or the products side by side, and their lowest form can lie well under it. Atoms keep their numbers in the clean stack, but for added ones and the site's own H, which follow those, and z runs across the layers. Each near atom is given in one periodic image, so a bond may cross the cell's edge. An IAO charge is an atom's charge in our DFT code's intrinsic atomic orbitals.", "bonds_in_HSE06": {"broken": ["H209–H210"], "formed": ["Si112–H209"]}, "barrier_eV": {"HSE06": 0.47, "HISS": 0.48, "LC-ωPBE": 0.52, "r²SCAN": 0.47, "r²SCAN+rVV10": 0.48, "RPBE": 0.55}, "reverse_barrier_eV": {"HSE06": 0.15, "HISS": 0.24, "LC-ωPBE": 0.26, "r²SCAN": 0.07, "r²SCAN+rVV10": 0.08, "RPBE": 0.0}, "reaction_energy_eV": {"HSE06": 0.32, "HISS": 0.24, "LC-ωPBE": 0.26, "r²SCAN": 0.4, "r²SCAN+rVV10": 0.4, "RPBE": 0.55}, "eV over the neutral dangling bond alone and H₂ in the gas": {"start": {"HSE06": 0.01, "HISS": 0.01, "LC-ωPBE": 0.04, "r²SCAN": -0.02, "r²SCAN+rVV10": -0.1, "RPBE": 0.09}, "top": {"HSE06": 0.48, "HISS": 0.48, "LC-ωPBE": 0.56, "r²SCAN": 0.45, "r²SCAN+rVV10": 0.38, "RPBE": 0.65}, "end": {"HSE06": 0.33, "HISS": 0.25, "LC-ωPBE": 0.3, "r²SCAN": 0.38, "r²SCAN+rVV10": 0.3, "RPBE": 0.65}}, "eV over the neutral passivated site alone and a free H atom": {"start": {"HSE06": -0.29, "HISS": -0.22, "LC-ωPBE": -0.23, "r²SCAN": -0.46, "r²SCAN+rVV10": -0.53, "RPBE": -0.43}, "top": {"HSE06": 0.17, "HISS": 0.25, "LC-ωPBE": 0.29, "r²SCAN": 0.01, "r²SCAN+rVV10": -0.05, "RPBE": 0.12}, "end": {"HSE06": 0.02, "HISS": 0.02, "LC-ωPBE": 0.03, "r²SCAN": -0.06, "r²SCAN+rVV10": -0.13, "RPBE": 0.12}}, "reaction_energy_between_the_separated_parts_eV": {"HSE06": 0.31, "HISS": 0.23, "LC-ωPBE": 0.27, "r²SCAN": 0.45, "r²SCAN+rVV10": 0.43, "RPBE": 0.52}, "agreement_of_the_functionals": {"spread_of_the_barrier": "0.08 eV, or 17% of HSE06's barrier", "all_give_the_reaction_energy_one_sign": true}, "paths": {"HSE06": {"distance_along_it_angstrom": [0.0, 0.63, 1.37, 1.96, 2.75, 3.46, 4.39], "uncorrected_energy_eV": [0.0, 0.03, 0.17, 0.47, 0.34, 0.33, 0.32], "lengths_angstrom": {"Si112–H209": [3.01, 2.7, 2.21, 1.59, 1.47, 1.47, 1.47], "H209–H210": [0.75, 0.75, 0.77, 1.14, 2.05, 2.23, 2.53]}}, "r²SCAN": {"distance_along_it_angstrom": [0.0, 0.54, 1.08, 1.95, 2.5, 2.84, 3.37], "uncorrected_energy_eV": [0.0, 0.02, 0.1, 0.47, 0.42, 0.41, 0.4], "lengths_angstrom": {"Si112–H209": [3.07, 2.78, 2.43, 1.6, 1.48, 1.47, 1.47], "H209–H210": [0.75, 0.75, 0.76, 1.13, 1.79, 2.04, 2.25]}}}, "hydrogen's_vibrations_in_r²SCAN": {"moving_atoms_with_all_others_held": ["H209", "H210"], "harmonic_modes_per_cm": {"start": [80, 106, 228, 261, 274, 4345], "top": ["931i", 166, 213, 933, 955, 1107], "end": [88, 147, 249, 814, 855, 2228], "H₂ in the gas": [4437]}, "zero_point_energy_to_add_eV": {"barrier": {"H": -0.119, "D": -0.084}, "top_over_H₂_in_the_gas": {"H": -0.07, "D": -0.05}, "reverse_barrier": {"H": -0.062, "D": -0.044}, "reaction_energy": {"H": -0.057, "D": -0.04}}}, "rates": {"about": "Estimates as (kT/h) exp(−barrier/kT), with any zero-point term above, and with no entropy or tunnelling. They are for atoms that already lie as at that end, so the supply of a reactant isn't in them. A barrier under 0.15 eV has none, nor has a path with no top between its ends, or an end that is held or that lies over a dip. The isotope ratio is from the harmonic partition functions of the modes above. An error of 0.1 eV is a factor of 18 at 125 °C, and of 6 at 400 °C.", "forward at 125 °C": {"log10_per_second": {"HSE06": 8.5, "HISS": 8.3, "LC-ωPBE": 7.8, "r²SCAN": 8.5, "r²SCAN+rVV10": 8.3, "RPBE": 7.5}, "spread_in_decades": 1.0, "rate_over_that_with_D_for_every_moving_H": 5.1}, "forward at 400 °C": {"log10_per_second": {"HSE06": 10.5, "HISS": 10.4, "LC-ωPBE": 10.1, "r²SCAN": 10.5, "r²SCAN+rVV10": 10.4, "RPBE": 9.9}, "spread_in_decades": 0.6, "rate_over_that_with_D_for_every_moving_H": 3.0}, "reverse at 125 °C": {"log10_per_second": {"HISS": 10.7, "LC-ωPBE": 10.4}, "spread_in_decades": 0.3, "rate_over_that_with_D_for_every_moving_H": 2.3}, "reverse at 400 °C": {"log10_per_second": {"HISS": 11.8, "LC-ωPBE": 11.7}, "spread_in_decades": 0.1, "rate_over_that_with_D_for_every_moving_H": 1.8}}, "electrons_in_HSE06": {"gap of Si, eV": 0.88, "start": {"iao_charges": {"H209": -0.01, "H210": 0.0, "Si112": 1.4}, "hirshfeld_spins": {"Si112": 0.66}, "localised orbitals over the valence edge of Si": [{"eV": -0.88, "spin": "up", "filling": 1.0, "largest_shares": {"Si112": 0.43, "O151": 0.08, "O199": 0.08, "O195": 0.07}}]}, "top": {"iao_charges": {"H209": -0.15, "H210": -0.04, "Si112": 1.58}, "hirshfeld_spins": {"H210": 0.55, "Si112": 0.21, "H209": 0.09}, "localised orbitals over the valence edge of Si": [{"eV": -0.74, "spin": "up", "filling": 1.0, "largest_shares": {"H210": 0.47, "H209": 0.19, "Si112": 0.13}}]}, "end": {"iao_charges": {"H209": -0.18, "H210": 0.01, "Si112": 1.59}, "hirshfeld_spins": {"H210": 0.88}, "localised orbitals over the valence edge of Si": [{"eV": -2.95, "spin": "up", "filling": 1.0, "largest_shares": {"H210": 0.55}}]}}, "ends_in_HSE06": {"start": [{"atom": "H209", "bonds_angstrom": {"H210": 0.747}}, {"atom": "H210", "bonds_angstrom": {"H209": 0.747}}, {"atom": "Si112", "bonds_angstrom": {"O195": 1.625, "O199": 1.635, "O151": 1.652}, "bond_angles_degrees": [105.7, 109.7, 114.3]}], "end": [{"atom": "H209", "bonds_angstrom": {"Si112": 1.467}}, {"atom": "H210", "bonds_angstrom": {}}, {"atom": "Si112", "bonds_angstrom": {"H209": 1.467, "O195": 1.619, "O199": 1.629, "O151": 1.644}, "bond_angles_degrees": [106.0, 107.7, 108.7, 109.9, 110.4, 114.2]}]}, "near_atoms_in_HSE06_angstrom": {"start": {"H210": [0.7, 0.41, -0.71], "H209": [0.28, 0.01, -0.24], "Si112": [-1.25, -2.04, 1.35], "O178": [-0.25, 2.24, 2.24], "H115": [-1.39, 2.91, -1.2], "O143": [2.15, -2.61, 0.68], "O202": [1.97, 0.99, 2.7], "O195": [-2.05, -2.93, 0.24], "O151": [-0.09, -3.04, 1.96], "O158": [1.88, 2.08, -2.28], "O114": [-1.83, 2.45, -1.92], "O199": [-2.3, -1.47, 2.46], "O163": [3.88, -0.54, -0.09], "O145": [-2.67, -2.27, -2.24], "Si130": [1.23, -3.78, 1.35], "O206": [1.58, -2.19, -3.48], "Si132": [2.83, 3.07, -1.42], "O182": [3.84, 2.12, -0.58], "Si127": [1.37, 1.87, -3.8], "O172": [1.36, 0.31, -4.24], "Si121": [-2.77, -3.42, -1.11], "O157": [-0.12, 2.44, -4.0], "Si129": [-3.26, -0.61, 3.45], "O164": [0.73, -4.87, 0.26], "O192": [-2.76, -0.61, -4.26]}, "top, those over 0.1 Å from the start": {"H210": [0.0, 0.0, 0.0], "H209": [-0.52, -0.82, 0.6]}, "end, those over 0.1 Å from the start": {"H210": [-0.3, -0.25, -1.7], "H209": [-0.56, -0.88, 0.73]}}, "other_routes_in_r²SCAN": ["Its end relaxed to quite another structure."], "run_times": ["r²SCAN relaxation in our DFT code (208 atoms): 33 s on 16 vCPUs (AMD EPYC).", "r²SCAN single point with a search for lower states in our DFT code, 5 runs (207 to 209 atoms): 78 to 348 s each on 16 vCPUs (AMD EPYC, Intel Xeon).", "sketches of the reaction's routes from a model of springs: 3 s on 2 vCPUs (AMD EPYC).", "searches for saddles and their ends with a learned potential, and not DFT (209 atoms): 74 s on one shared H100.", "r²SCAN single point in our DFT code, 3 runs (209 atoms): 73 to 197 s each on 16 vCPUs (Intel Xeon, Intel Xeon Platinum 8488C).", "r²SCAN relaxation of a reaction's end in our DFT code, 7 runs (207 to 209 atoms): 120 to 233 s each on 16 vCPUs (AMD EPYC, Intel Xeon).", "r²SCAN elastic band in our DFT code (209 atoms): 2,327 s on 16 vCPUs (Intel Xeon).", "HSE06 relaxation in our DFT code (208 atoms): 215 s on 16 vCPUs (AMD EPYC).", "HSE06 single point with a search for lower states in our DFT code (208 atoms): 25 s on one H200.", "HSE06 relaxation of a reaction's end in our DFT code, 2 runs (209 atoms): 1,681 to 2,117 s each on 16 vCPUs (AMD EPYC 9755, Intel Xeon).", "HSE06 elastic band in our DFT code (209 atoms): 6,494 s on 32 vCPUs (Intel Xeon).", "HSE06 single point with a search for lower states in our DFT code, 4 runs (207 to 209 atoms): 30 to 34 s each on one H100.", "HSE06 relaxation of a reaction's end in our DFT code (207 atoms): 17 s on one H100.", "HISS single point with a search for lower states in our DFT code, 4 runs (207 to 209 atoms): 40 to 63 s each on one H100.", "HISS single point with a search for lower states in our DFT code (208 atoms): 53 s on one H200.", "RPBE single point with a search for lower states in our DFT code, 5 runs (207 to 209 atoms): 68 to 197 s each on 16 vCPUs (AMD EPYC, Intel Xeon).", "r²SCAN+rVV10 single point with a search for lower states in our DFT code, 5 runs (207 to 209 atoms): 93 to 156 s each on 16 vCPUs (AMD EPYC, Intel Xeon).", "LC-ωPBE single point with a search for lower states in our DFT code, 5 runs (207 to 209 atoms): 55 to 65 s each on one H100.", "r²SCAN displacements of hydrogen in our DFT code, 3 runs (209 atoms): 643 to 944 s each on 16 vCPUs (AMD EPYC 9755, Intel Xeon)."]}